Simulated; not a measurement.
{"material": "amorphous Al₆₀Si₃₂B₈ oxynitride with 50% N", "nominal_atomic_percent": {"Al": 25.77, "B": 3.44, "N": 28.52, "O": 28.52, "Si": 13.75}, "how_its_cells_were_made": "The learned potential PET-MAD-S 1.6 cooled 6 melts of about 99 atoms (starting temperature 3900 to 4300 K) at 110 to 120 K/ps, with its pressure corrected to DFT's, to 45% of their starting temperature, and then to 300 K in a few ps. VASP, in r²SCAN+rVV10 without spin, then relaxed each glass's atoms and volume at 0 K. Springs kept the hot anions from pairing. So fast a quench leaves more disorder than a real glass has, and the composition may really crystallise or unmix.", "cell": "Number 6 of 6. One cell's values scatter about the glass's.", "atoms_in_the_cell": {"Al": 26, "B": 3, "N": 29, "O": 28, "Si": 14}, "structure": {"method": "A learned potential's quench, last relaxed in r²SCAN+rVV10 by our DFT code.", "cubic_cell_side_angstrom": 10.31, "positions_angstrom": {"Al": [[8.84, 1.42, 8.15], [8.19, 7.03, 4.33], [5.7, 0.83, 4.69], [2.18, 6.49, 2.13], [10.17, 0.17, 0.75], [8.86, 6.77, 9.48], [0.64, 7.47, 4.14], [0.67, 1.53, 3.91], [2.16, 3.72, 6.03], [7.13, 3.57, 3.86], [6.81, 2.86, 6.74], [0.32, 5.93, 6.81], [5.88, 6.01, 2.65], [7.74, 9.36, 9.94], [4.26, 3.76, 8.46], [4.12, 6.31, 0.28], [1.47, 5.12, 9.46], [1.09, 7.78, 9.98], [10.07, 4.85, 4.33], [2.14, 0.01, 9.2], [5.24, 5.32, 5.74], [6.19, 5.48, 8.32], [5.64, 8.98, 3.03], [8.49, 7.98, 1.8], [5.31, 0.25, 7.97], [8.18, 0.73, 2.93]], "B": [[1.0, 2.59, 0.48], [9.73, 3.5, 6.89], [3.1, 6.31, 5.68]], "N": [[9.5, 0.53, 4.21], [1.02, 8.82, 8.24], [5.57, 4.13, 7.11], [10.13, 2.7, 8.03], [7.92, 2.5, 2.61], [5.76, 8.97, 7.18], [4.36, 6.95, 5.72], [5.61, 4.68, 4.0], [2.06, 0.74, 2.89], [6.83, 7.51, 3.0], [1.51, 9.53, 0.54], [8.37, 8.25, 8.27], [9.29, 0.11, 9.42], [2.25, 6.49, 0.25], [4.19, 9.46, 1.79], [1.86, 6.85, 6.19], [0.38, 4.2, 6.02], [0.13, 6.09, 8.62], [6.99, 1.48, 7.99], [10.3, 1.93, 1.22], [3.22, 4.93, 5.14], [8.03, 8.54, 5.52], [2.07, 1.03, 7.63], [3.03, 9.37, 6.23], [2.42, 3.84, 7.99], [6.18, 0.06, 10.04], [2.29, 1.98, 5.12], [4.77, 5.18, 9.4], [3.96, 5.96, 2.35]], "O": [[9.39, 0.08, 6.9], [4.65, 1.62, 3.61], [7.18, 2.88, 10.26], [6.5, 5.01, 1.42], [4.61, 1.08, 6.42], [8.28, 5.04, 4.0], [1.92, 8.19, 2.89], [1.02, 5.86, 3.37], [4.78, 2.16, 9.15], [8.68, 9.85, 1.58], [4.96, 7.8, 10.23], [0.07, 3.27, 3.41], [9.05, 4.4, 1.11], [3.86, 9.94, 9.19], [6.75, 2.23, 5.11], [7.7, 5.33, 9.37], [4.98, 9.38, 4.63], [1.26, 3.89, 0.38], [3.07, 3.42, 2.9], [9.87, 7.52, 0.52], [9.44, 7.78, 3.25], [0.5, 8.88, 5.45], [1.7, 1.78, 9.86], [7.56, 7.76, 0.31], [8.4, 3.59, 6.62], [9.76, 6.49, 5.32], [6.68, 0.05, 3.36], [6.8, 6.5, 6.93]], "Si": [[7.22, 8.11, 6.96], [2.47, 9.6, 2.05], [2.96, 0.8, 6.27], [4.77, 9.36, 0.18], [6.3, 1.75, 9.56], [1.48, 2.43, 8.31], [9.36, 3.08, 2.06], [3.13, 1.9, 3.51], [9.28, 9.67, 5.36], [4.56, 8.59, 6.0], [1.67, 8.48, 6.64], [3.91, 4.68, 3.53], [9.69, 9.33, 8.18], [7.55, 4.39, 0.44]]}}, "density": {"method": "The volume that VASP's r²SCAN+rVV10 gave after the learned potential's quench.", "known_error": "It was 4% from the measured density (root mean square) in 45 oxide glasses and dense films.", "g_per_cm3": 3.0}, "thermal_conductivity": {"method": "Calculated by the harmonic theory of Allen and Feldman, in r²SCAN+rVV10 without spin, by our plane-wave PAW DFT code. That relaxed the cell's atoms again at its volume, to 0.003 eV/Å, and found its force constants by perturbation theory, at 500 eV and Γ. They were interpolated to 4×4×4 wavevectors, with the long-ranged forces of the Born charges. A mode's diffusivity sums its couplings to the others by the heat flux, and we gave that sum's delta function a Gaussian's standard deviation of 1.7 meV, which is four spacings of the lower half of the modes. The modes have Bose–Einstein statistics, and the structure is frozen at every temperature. Anharmonicity, the long free paths of sound waves, any electrons' heat and a film's interfaces are left out.", "known_error": "It usually reads low, and it failed its check on films. For about 55 bulk oxide glasses at room temperature, it gave a median 0.8 of the measured value, and 0.65 to 1.1 for eight in ten. About a quarter of those were measured as diffusivities, which we multiplied by our own heat capacities. For 19 oxide and nitride films the median was 0.8 too, but that range was 0.5 to 1.6, and it predicted the changes between one laboratory's films no better than assuming none. In–Zn and In–Ga–Zn oxides read 0.45 to 0.75, and no oxide of Hf or Zr could be checked. Other temperatures are nearly unchecked, and the cold values can be much lower still, as Si₃N₄'s was at 100 K.", "cautions": ["Some of these results are doubtful; see the notes after them."], "at_300_k_w_per_m_k": 1.37, "along_x_y_and_z_at_300_k_w_per_m_k": [1.38, 1.45, 1.26], "by_temperature_w_per_m_k": {"100 K": 0.515, "150 K": 0.826, "200 K": 1.06, "250 K": 1.24, "300 K": 1.37, "400 K": 1.53, "500 K": 1.63, "600 K": 1.69}, "notes_on_the_results": {"cautions": ["In this cell, halving or doubling the Gaussian changes the value at 100 K by 12%."]}}, "dielectric_response": {"method": "Perturbation theory in r²SCAN+rVV10 by our DFT code, on a shifted 2×2×2 mesh, with the ions' part from the harmonic modes at Γ. One soft mode can dominate that part in a cell.", "known_error": "These weren't themselves checked against measurements. In 356 oxide cells both constants were a median 2% above those of a method in VASP, whose static constant erred by about 25% against measured oxides. That one was 1.6 to 1.8 times too high for five of nine films with much La or Zr, and only 0.4 to 0.6 of the four highest measured constants, those of Nb₂O₅, SrTa₂O₆, LaLuO₃ and a bismuth borate.", "electronic_dielectric_constant": 3.42, "static_dielectric_constant": 9.21, "mean_born_charges_e": {"Al": 2.76, "B": 2.03, "N": -2.29, "O": -1.98, "Si": 3.15}}, "run_times": ["r²SCAN+rVV10 relaxation, perturbation theory with a field and Allen–Feldman sums in our DFT code (100 atoms): 282 s on 16 vCPUs (Intel Xeon)."]}